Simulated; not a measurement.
{"formula": "LaRhSi", "space_group": "P2_13", "property": "surface energy and work function", "of": {"face": "(1 1 1)", "terminations": ["half a plane of La, with Rh at 0.55 Å beneath it as cut", "half a plane of La, with Si at 0.40 Å beneath it as cut"]}, "method": {"name": "r²SCAN on a slab", "program": "dft", "known_error": "In our r²SCAN tests, work functions were 0.2 eV too low on average and up to 0.7 (37 faces of 16 crystals), and five elements' mean surface energies within 21% of measurement; compounds' are untested."}, "notes": ["The surface stress is rough: in our test on one face of a metal, it went from 0.8 to 1.9 N/m with the mesh and the thickness.", "The cut leaves half of one plane on each side, and a face that ends in a whole plane can have very different values.", "The cut breaks 17.7 La–Si (3.29 to 3.58 Å), 11.3 La–Rh (3.14 to 3.16 Å), 8.5 La–La (3.92 Å) and 4.2 Rh–Si (2.32 Å) bonds per nm², for the two new faces together.", "The slab's two sides differ, so its energy and stress are their means, and any pair of numbers is in the order of the terminations.", "The slab is bare and stoichiometric. A learned potential (PET-OMat) chose its cut and starting positions, from which r²SCAN relaxed it, with its middle held. A reconstruction may have been missed, and no other thickness was tried."], "values": {"mean_surface_energy_J_per_m2": 1.5, "work_function_eV": [3.76, 3.81], "mean_tensile_surface_stress_averaged_over_directions_N_per_m": 1.3, "outer_atoms_move_out_from_slab_middle_A": [{"La": -0.29}, {"La": -0.24}]}, "structure": {"cell": {"a": 6.392}, "sites": [["La", "4a", 0.1119, 0.1119, 0.1119], ["Rh", "4a", 0.8282, 0.8282, 0.8282], ["Si", "4a", 0.4094, 0.4094, 0.4094]], "relaxed_in": "r²SCAN", "starting_structure": "a calculated one from the Materials Project", "slab": {"atoms": 72, "thickness_A": 11.1, "surface_cell": {"a": 9.04, "b": 15.66, "gamma": 90.0}}}, "ground_state": {"method": "r²SCAN", "program": "dft", "energy_above_hull_meV_per_atom": 0, "magnetic_order": "none"}, "notes_on_the_results": {"notes": ["Another cut of this face gives 1.45 J/m², as the mean of its two sides."]}, "run_times": {"this_property": ["The learned potential PET-OMat, first guess at the structure, which DFT may not use (12 atoms): 13 s on 4 vCPUs (AMD EPYC).", "The learned potential PET-OMat, screening and relaxations of candidate slabs, 3 runs (at most 112 atoms): from 63 s (1 face) to 3.6 min (9 faces) on 16 vCPUs, summing to 6.3 min.", "r²SCAN relaxation in a fixed cell, 5 runs (cell with vacuum): from 45 s (36 atoms, 16 k-points, 6 steps) to 5.9 min (72 atoms, 12 k-points, 7 steps) on 16 vCPUs (AMD EPYC), summing to 12 min.", "r²SCAN single point, 8 runs: from 30 s (12 atoms, 891 k-points) to 4.4 min (72 atoms, 24 k-points, cell with vacuum) on 16 vCPUs (AMD EPYC), summing to 11 min.", "r²SCAN single point (12 atoms, 648 k-points): 81 s on 4 vCPUs (AMD EPYC).", "Together these used 8.0 vCPU-hours.", "These runs were for 5 cuts of its faces together."]}}